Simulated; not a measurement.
{"formula": "TiCr2", "space_group": "P6_3/mmc", "property": "the elastic constants, and the bulk, shear and Young's moduli, in a hybrid", "method": {"name": "small strains in a hybrid, starting from the crystal as relaxed in HSEsol", "program": "dft", "run_in": "HSEsol", "as_run": ["There are no reliable elastic constants in HSEsol. The different strains' stresses disagree too much to give reliable elastic constants."], "in_general": "The crystal is strained slightly along each independent direction, in the hybrid that relaxed it and its own magnetic order. Each cell's atoms are relaxed on a coarse k-mesh, and r²SCAN's change of stress on a fine one corrects for that, except in a magnetic or correlated insulator, or where a strain nearly closes r²SCAN's gap. The moduli are Hill's means at 0 K. The DFT code relaxes the crystal and each strained cell's atoms, and gives the stresses. Our own scripts combine them and fit the constants.", "caveats": ["Those differ slightly, which adds to the error of any difference between the runs, and can by itself fail a check."]}, "caution": "Some of these results are doubtful; see the notes after them.", "values": {"bulk_modulus_in_GPa": null, "shear_modulus_in_GPa": null, "Young's_modulus_in_GPa": null}, "structure": {"cell": {"a": 4.846, "c": 7.668}, "sites": [["Ti", "4f", "1/3", "2/3", 0.0602], ["Cr", "2a", 0, 0, 0], ["Cr", "6h", 0.8303, 0.6606, 0.25]], "relaxed_in": "HSEsol", "starting_structure": "a measured one from the Crystallography Open Database"}, "notes_on_the_results": {"notes": ["There are no reliable elastic constants in HSEsol. The different strains' stresses disagree too much to give reliable elastic constants.", "A linear fit to the stresses all the same gives, in GPa, C₁₁ = −172, C₁₂ = −68.9, C₁₃ = 63.6, C₃₃ = 184, C₄₄ = −7.8 (atoms relaxed under strains of about 2%, x along a and y in the plane of a and b). By those the crystal would be mechanically unstable. These numbers may be far off, and don't count as results."]}, "run_times": {"this_calculation": ["r²SCAN relaxation in a fixed cell for the elastic constants, 10 runs (12 atoms, 1,152 k-points, spin-polarised, 4 steps): 55 s to 19 min each on 16 vCPUs, summing to 47 min.", "HSEsol relaxation in a fixed cell for the elastic constants, 5 runs (12 atoms, 48 k-points, spin-polarised): from 4.9 min (4 steps) to 26 min (10 steps) on 16 vCPUs, summing to 64 min.", "r²SCAN single point for the elastic constants, 18 runs (12 atoms, spin-polarised): from 6 s (48 k-points) to 18 s (75 k-points) on 4 vCPUs (AMD EPYC), summing to 2.9 min.", "r²SCAN single point for the elastic constants, 10 runs (12 atoms, 1,152 k-points, spin-polarised): 46 s to 5.6 min each on 16 vCPUs, summing to 20 min.", "HSEsol single point for the elastic constants, 4 runs (12 atoms, 75 k-points, spin-polarised): 3.5 to 34 min each on 16 vCPUs (AMD EPYC), summing to 60 min.", "Together these used 51 vCPU-hours."]}}